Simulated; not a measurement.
{"formula": "Ce3GeO8", "space_group": "I-42m", "property": "effective masses", "method": {"name": "r²SCAN without spin–orbit coupling or phonons, as the bare bands' conductivity masses, averaged over each edge's carriers at 300 K", "program": "The DFT code and BoltzTraP2 26.3.1"}, "notes": ["A carrier's mass is the harmonic mean over directions.", "The distance to the next band is the least at one k-point, among the states within 0.1 eV of the edge.", "Values are capped at 50 mₑ. A heavier mass is only rough, and the interpolation's noise can make it far too light.", "Coordinates of k are in the reciprocal axes of the conventional cell.", "The remaining notes are on the crystal's structure and ground state.", "The gap in r²SCAN is typically 20 to 30% too narrow, by our tests."], "caution": "Some of these results are doubtful; see the notes after them.", "values": {"electron_mass_mₑ": 47, "electron_masses_by_direction_mₑ": {"in the ab plane": 39, "along c": "over 50"}, "electron_density_of_states_mass_mₑ": 48, "effective_density_of_conduction_states_at_300_K_per_cm3": 8.3e+21, "conduction_bottom_at": "near k = (0.29, 0.29, 1)", "distance_to_the_next_conduction_band_eV": 0.0, "hole_mass_mₑ": 2.4, "hole_masses_by_direction_mₑ": {"in the ab plane": 4.3, "along c": 1.3}, "hole_density_of_states_mass_mₑ": 6.8, "effective_density_of_valence_states_at_300_K_per_cm3": 4.4e+20, "valence_top_at": "near k = (0.58, 0, 0)", "distance_to_the_next_valence_band_eV": 0.0}, "structure": {"cell": {"a": 5.333, "c": 11.023}, "sites": [["Ce", "2a", 0, 0, 0], ["Ce", "4d", 0, 0.5, 0.25], ["Ge", "2b", 0, 0, 0.5], ["O", "8i", 0.1942, 0.1942, 0.1553], ["O", "8i", 0.1981, 0.1981, 0.4101]], "relaxed_in": "r²SCAN", "starting_structure": "a calculated one from the Alexandria database"}, "ground_state": {"method": "r²SCAN", "program": "dft", "energy_above_hull_meV_per_atom": 54, "magnetic_order": "none"}, "notes_on_the_results": {"notes": ["The conduction band comes within 0.02 eV of its bottom at a point near k = (0.58, 0, 0) too.", "Electrons, whose edge lies at a point near k = (0.29, 0.29, 1): 38.6 mₑ in the ab plane and 87 along c, with a harmonic mean of 47.4. Their band comes within 0.02 eV of that edge at a point near k = (0.58, 0, 0), where the gap counts as direct. Their density-of-states mass, with all bands and valleys, is 47.7 mₑ. At the edge's own wavevector, the next band lies 0.04 eV higher. Among the states within 0.1 eV of the edge, that vertical distance falls to zero.", "The conduction band may be cerium's 4f, which r²SCAN misplaces."], "on_the_method": {"known_error": "We have no test on bands as narrow as its electrons', whose masses depend strongly on the functional, and whose real carriers often hop as small polarons."}}, "run_times": {"this_property": ["r²SCAN single point with band energies, 2 runs (12 atoms, 75 k-points): 10 s (bands at 1 k-point) and 28 s (bands at 46 k-points) on 4 vCPUs (Intel Xeon).", "r²SCAN single point with band energies, 4 runs (12 atoms, 75 k-points): from 15 s (bands at 125 k-points) to 33 s (bands at 320 k-points) on 16 vCPUs (Intel Xeon), summing to 95 s.", "BoltzTraP2, band interpolation and Boltzmann transport (12 atoms, 19 bands, 400 irreducible k-points): 14 s on 4 vCPUs (AMD EPYC).", "Together these used 29 vCPU-minutes."]}}